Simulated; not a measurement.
{"formula": "In6WO12", "space_group": "R-3", "property": "core-level shift in X-ray photoemission", "of": {"line": "O 1s", "reference": "IrO₂, in space group 136"}, "method": {"name": "r²SCAN without spin–orbit coupling, with a core electron taken out of one atom in a supercell of 57 atoms, and the valence electrons relaxed (ΔSCF). Our own script subtracts the reference crystal's result", "program": "VASP 6.6.1, with our DFT code and pydefect 0.10.1 for a charged supercell's images", "known_error": "In our tests on 16 lines of oxides with a gap, 11 shifts were 0.4 to 1.5 eV above the measured ones, by 1.1 on average, and the others, which were Ti's and those of the narrow-gap Bi₂O₂Se, were up to 0.8 below them."}, "notes": ["The hole leaves the supercell charged. The screening part includes a correction of +0.48 eV for its periodic images, with the electrons' permittivity of 4.6 to 4.9 that our DFT code gives in r²SCAN.", "Counted from the valence band's top, as the known error's measurements of such crystals are too, a shift tells as much of that top as of the atom's charge. Counted from the Fermi level, as most spectra are, the line would lie higher by up to that top's real distance from the conduction band. The top is r²SCAN's, whose error differs between kinds of state, so a small shift between two crystals with unlike tops may be the functional's.", "The sites of O are numbered as the structure lists them, and a value without a site is the mean over its atoms.", "A positive shift is a higher binding energy than the reference's. The initial-state part is from the level's depth in the ground state, and the screening part is positive where the hole is screened less well than in the reference. Satellites, vibrations and surfaces are left out.", "The level's depth is from the crystal's own cell, and the screening part from two runs of the supercell with the same settings, with the hole and without. There the hole's atom is a species of its own, and the others may have softer PAW files.", "The reference was calculated at its measured structure.", "The remaining notes are on the crystal's structure and ground state.", "The gap in r²SCAN is typically 20 to 30% too narrow, by our tests."], "values": {"binding_energy_from_the_valence_band_top_eV": 527.77, "binding_energy_shift_eV": -2.23, "initial_state_part_eV": -3.47, "screening_part_eV": 1.24, "binding_energy_from_the_valence_band_top_by_site_eV": {"O1": 527.7, "O2": 527.84}, "binding_energy_shift_by_site_eV": {"O1": -2.3, "O2": -2.16}, "initial_state_part_by_site_eV": {"O1": -3.49, "O2": -3.45}, "screening_part_by_site_eV": {"O1": 1.19, "O2": 1.29}, "counted_from": "the valence band's top", "reference_counted_from": "the Fermi level"}, "structure": {"cell": {"a": 9.517, "c": 8.951}, "sites": [["In", "18f", 0.0331, 0.2492, 0.6442], ["W", "3a", 0, 0, 0], ["O", "18f", 0.0167, 0.1766, 0.8813], ["O", "18f", 0.0193, 0.2186, 0.3945]], "relaxed_in": "r²SCAN", "starting_structure": "a measured one from the Crystallography Open Database"}, "ground_state": {"method": "r²SCAN", "program": "our DFT code", "energy_above_hull_meV_per_atom": 7, "magnetic_order": "none"}, "run_times": {"this_property": ["Our DFT code, r²SCAN DFPT permittivity and Born charges with their ground state (19 atoms, 100 k-points, 100-point k-mesh for the density and further k-points of its own for the field's response): 53 s on 16 vCPUs (Intel Xeon).", "pydefect, image-charge correction: 2 s on 4 vCPUs (AMD EPYC).", "Its runs, timed or not, include those on its reference."]}}